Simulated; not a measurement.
{"material": "amorphous SiO₂/largely crystalline HfO₂ with an oxide layer of 75% Ti and 25% Ta", "family": "dipole layers between amorphous silica and largely crystalline hafnia", "design": {"dopant": "Ti", "codopant": "Ta", "share": 25}, "added_cations_1e14_per_cm2": {"Ta": 1.81, "Ti": 5.44}, "method": "Learned potentials made this structure. NEP89 quenched the two films, and PET-MAD relaxed them, and then, with every mass set to 25 u, melted the middle of the stack at 5000 K, held it at 3200 K for 4.5 ps, cooled it to 1400 K in 9 ps and then to 100 K, and relaxed it. r²SCAN at 500 eV (PAW, Γ point, dipole correction) then relaxed it for up to 12 steps, towards 0.12 eV/Å. Atoms tagged 0 stayed where the potentials put them, and those tagged 2 moved as one body. The undoped stacks' and crystalline oxides' values were calculated beforehand in the DFT code, with the same PAW files. A threshold shift is the vacuum step of a blank, which is the same stack with a layer of HfO₂, less this stack's.", "check_against_measurements": "This method missed its check: for six elements, differences between mean shifts were 0.32 V off, where 0.25 was allowed and predicting no change gives 0.44. That supports a large change's direction, and not its size. The other quantities are unchecked. Measured with Ti alone, in other stacks: about +0.25 V for 1 nm of its oxide (Maeng et al., Applied Physics Letters 96, 082905, 2010).", "limits": "There is no silicon channel, gate metal or fixed charge, and the layer was put at the interface by hand. The potentials have no explicit long-range electrostatics. PET-MAD's energies favour large dipoles more than r²SCAN's do, so it probably exaggerates differences between layers. The slab's free faces can set its gap. The melt's height is fixed by an assumed volume for each oxide, which the added thickness mostly repeats.", "note": "This is one small glass. Its step scatters from glass to glass by 0.6 to 1.2 V, depending on the layer, so only the mean of many is a prediction. A state's shares are as the DFT code divides it among the atoms, and another division would give other shares.", "zero_of_the_shifts": "The blank only adds HfO₂ to HfO₂, which should shift nothing, yet its vacuum step lies 0.26 ± 0.05 V from that of the stack with no layer, for an unknown cause. So the zero of these shifts is unsure by about that much, and those from the blank were mostly more negative than the measured ones.", "threshold_shift_of_all_cells_V": {"mean": -0.002, "standard_error": 0.066, "cells": 128, "mean_from_the_stack_with_no_layer": 0.263}, "r2SCAN": {"vacuum_step_hafnia_less_silica_eV": -2.258, "slab_gap_eV": 3.286, "highest_filled_state_shares": {"O": 0.95, "Si": 0.02, "Hf": 0.0, "Ti": 0.02, "Ta": 0.01}, "lowest_empty_state_shares": {"O": 0.2, "Si": 0.0, "Hf": 0.01, "Ti": 0.75, "Ta": 0.03}, "threshold_shift_V": 1.242, "largest_force_left_eV_per_angstrom": 0.111, "dopants": {"Ta": {"effective_coordination_number": 5.09, "oxygen_bond_angstrom": 1.935, "share_of_its_oxygens_on_Si": 0.4, "share_of_its_oxygens_on_Hf": 0.1}, "Ti": {"effective_coordination_number": 4.06, "oxygen_bond_angstrom": 1.852, "share_of_its_oxygens_on_Si": 0.24, "share_of_its_oxygens_on_Hf": 0.38}}, "Si_O_Si_bridges": 43, "oxygens_on_one_Si": 10, "O_O_bonds": 0}, "structure_from_the_learned_potentials": {"cell_angstrom": [10.5, 10.5, 29.0], "elements": "O Si O O O Si Si Si Si O O Si O O O O Si O O O O O O Si O Si O O O O O Si O O O O Si O O Si O O Si O Si Si O O O Si Si Si Si O Si Si O Si O O O Si Si O O O O O O O O O O Hf O O O Hf Hf Hf O O O Hf O O O O Hf Hf Hf Hf O Hf Hf O O O O O Hf Hf O O O Hf Hf Hf O O O O O O O Hf O O O O O O O Hf O O Hf Hf Hf O O Hf O O O O Hf O O O O O O Hf O O O O Ti O Ti O Ta Ti O O Ti Ti O O O O O O Ti Ta O O O", "tags": "1001110111111100000110001101011101111010101110000101000111010000011100012222111221212111111121221122212122212222111211122112121221112211221122121111111111111111111111111", "positions_angstrom": [[4.543, 0.06, 11.565], [4.524, 10.298, 5.73], [1.972, 4.996, 6.276], [3.169, 0.158, 9.385], [2.006, 4.332, 10.783], [4.499, 4.402, 13.94], [3.104, 3.962, 6.846], [8.767, 6.004, 11.205], [5.604, 9.34, 11.14], [1.022, 8.807, 10.034], [8.46, 6.874, 12.542], [0.915, 9.688, 11.427], [3.692, 2.514, 10.405], [7.154, 3.315, 10.531], [4.598, 0.019, 7.368], [3.506, 0.895, 5.066], [0.924, 6.164, 6.741], [7.426, 4.479, 6.123], [9.435, 8.549, 8.44], [9.218, 4.453, 11.492], [7.111, 9.856, 11.51], [1.912, 10.171, 6.671], [0.801, 6.593, 8.31], [9.848, 1.529, 6.074], [3.407, 8.111, 14.325], [5.32, 1.673, 15.23], [3.828, 8.836, 5.506], [8.563, 1.664, 11.861], [4.62, 3.964, 6.179], [3.017, 4.298, 13.329], [4.454, 5.286, 10.488], [0.075, 7.699, 9.276], [3.237, 8.404, 8.024], [4.944, 2.853, 14.157], [8.882, 9.378, 20.326], [0.905, 5.706, 12.77], [3.34, 0.923, 10.781], [7.57, 10.186, 7.323], [7.06, 3.722, 18.539], [2.565, 8.672, 6.55], [9.835, 9.964, 11.678], [9.697, 3.078, 6.481], [8.16, 3.23, 11.831], [5.394, 7.79, 11.651], [4.619, 6.33, 11.77], [2.15, 1.126, 5.95], [9.974, 0.565, 7.387], [9.91, 5.659, 6.357], [6.497, 2.114, 6.71], [3.402, 4.14, 9.946], [7.138, 0.727, 6.14], [8.484, 0.201, 11.19], [8.919, 4.444, 6.829], [8.658, 4.427, 8.447], [4.135, 9.626, 8.653], [7.302, 4.468, 9.385], [5.401, 9.184, 9.528], [1.688, 4.354, 12.38], [6.092, 4.233, 8.325], [1.878, 0.534, 11.462], [2.488, 2.455, 6.845], [8.942, 10.105, 8.205], [6.124, 3.7, 6.782], [1.508, 7.546, 6.067], [8.492, 1.073, 5.295], [7.434, 5.862, 10.24], [8.613, 0.341, 9.591], [9.889, 6.82, 10.42], [3.309, 4.565, 8.311], [6.03, 0.002, 5.194], [0.724, 1.404, 5.217], [5.324, 5.348, 12.878], [3.588, 2.792, 22.116], [5.338, 3.908, 22.397], [0.091, 5.318, 21.915], [5.332, 5.279, 23.866], [1.749, 6.102, 15.355], [7.123, 10.404, 19.848], [7.006, 5.414, 19.705], [7.091, 1.325, 23.506], [7.089, 0.069, 21.924], [3.204, 1.876, 18.923], [1.837, 0.029, 23.878], [5.112, 2.956, 18.524], [7.086, 8.042, 22.107], [5.327, 9.343, 20.321], [3.803, 9.506, 18.272], [7.086, 8.93, 18.472], [1.923, 8.302, 18.368], [3.776, 0.218, 19.817], [0.051, 5.647, 19.717], [1.825, 3.187, 18.167], [3.576, 5.319, 21.915], [8.996, 2.939, 18.523], [8.842, 3.907, 22.4], [8.835, 5.282, 23.867], [1.89, 9.756, 20.134], [5.223, 4.145, 20.278], [8.844, 0.03, 23.876], [5.339, 0.03, 23.88], [5.336, 9.16, 22.407], [3.471, 5.6, 19.822], [3.585, 0.068, 21.923], [1.663, 6.839, 20.003], [0.091, 2.792, 22.117], [3.582, 6.57, 23.5], [1.839, 3.91, 22.403], [10.439, 0.175, 19.823], [0.09, 0.07, 21.919], [0.084, 8.044, 22.11], [5.342, 2.472, 23.926], [1.831, 7.722, 23.93], [8.912, 4.226, 20.256], [6.954, 1.501, 14.989], [5.625, 1.26, 19.533], [3.59, 1.323, 23.506], [7.129, 4.711, 15.826], [8.729, 6.654, 19.366], [5.154, 2.287, 16.709], [1.841, 2.472, 23.934], [5.336, 7.72, 23.928], [3.474, 6.964, 18.331], [0.36, 6.905, 17.72], [7.083, 6.573, 23.496], [0.026, 4.351, 18.108], [7.081, 5.318, 21.911], [5.263, 7.962, 18.553], [8.836, 9.16, 22.403], [0.09, 1.321, 23.507], [10.415, 7.381, 14.478], [5.342, 6.64, 20.111], [8.959, 8.199, 17.912], [7.092, 2.793, 22.113], [8.832, 7.722, 23.927], [0.402, 1.855, 18.836], [1.77, 4.231, 20.155], [1.834, 9.16, 22.404], [3.584, 8.043, 22.116], [1.66, 2.882, 16.195], [9.872, 4.397, 15.226], [1.835, 5.28, 23.877], [8.84, 2.473, 23.933], [8.582, 1.286, 19.597], [0.084, 6.574, 23.5], [6.742, 7.136, 14.608], [1.305, 8.76, 12.688], [4.518, 0.267, 15.158], [8.772, 7.174, 16.194], [8.522, 0.528, 15.446], [0.091, 9.319, 18.397], [8.072, 3.467, 15.148], [5.112, 8.003, 16.459], [1.859, 7.2, 13.581], [0.519, 2.914, 14.786], [7.718, 3.575, 13.342], [3.119, 6.746, 12.189], [0.115, 6.131, 15.953], [5.942, 6.247, 15.979], [8.365, 9.558, 14.212], [2.146, 8.904, 16.472], [0.883, 3.086, 13.006], [9.939, 1.492, 14.718], [6.369, 6.28, 17.858], [4.577, 5.236, 15.345], [3.782, 9.117, 15.731], [8.481, 7.726, 14.237], [3.568, 4.314, 18.222], [8.61, 2.374, 16.674], [8.695, 10.001, 16.83]]}, "structure_after_r2SCAN": {"cell_angstrom": [10.5, 10.5, 29.0], "elements": "O Si O O O Si Si Si Si O O Si O O O O Si O O O O O O Si O Si O O O O O Si O O O O Si O O Si O O Si O Si Si O O O Si Si Si Si O Si Si O Si O O O Si Si O O O O O O O O O O Hf O O O Hf Hf Hf O O O Hf O O O O Hf Hf Hf Hf O Hf Hf O O O O O Hf Hf O O O Hf Hf Hf O O O O O O O Hf O O O O O O O Hf O O Hf Hf Hf O O Hf O O O O Hf O O O O O O Hf O O O O Ti O Ti O Ta Ti O O Ti Ti O O O O O O Ti Ta O O O", "tags": "1001110111111100000110001101011101111010101110000101000111010000011100012222111221212111111121221122212122212222111211122112121221112211221122121111111111111111111111111", "positions_angstrom": [[4.53, 0.113, 11.553], [4.524, 10.298, 5.73], [1.972, 4.996, 6.276], [3.172, 0.174, 9.373], [1.967, 4.374, 10.76], [4.41, 4.528, 13.934], [3.104, 3.962, 6.846], [8.724, 6.061, 11.186], [5.589, 9.395, 11.137], [1.017, 8.829, 10.023], [8.361, 6.952, 12.501], [0.89, 9.74, 11.389], [3.665, 2.554, 10.404], [7.117, 3.373, 10.533], [4.598, 0.019, 7.368], [3.506, 0.895, 5.066], [0.924, 6.164, 6.741], [7.426, 4.479, 6.123], [9.435, 8.549, 8.44], [9.168, 4.515, 11.516], [7.094, 9.913, 11.506], [1.912, 10.171, 6.671], [0.801, 6.593, 8.31], [9.848, 1.529, 6.074], [3.323, 8.19, 14.295], [5.192, 1.794, 15.225], [3.828, 8.836, 5.506], [8.543, 1.723, 11.837], [4.62, 3.964, 6.179], [2.938, 4.396, 13.314], [4.404, 5.339, 10.496], [0.076, 7.707, 9.271], [3.237, 8.404, 8.024], [4.868, 2.993, 14.167], [8.664, 9.586, 20.314], [0.835, 5.787, 12.721], [3.326, 0.959, 10.756], [7.57, 10.186, 7.323], [6.865, 3.917, 18.518], [2.565, 8.672, 6.55], [9.818, 10.024, 11.651], [9.697, 3.078, 6.481], [8.116, 3.281, 11.823], [5.357, 7.851, 11.658], [4.565, 6.404, 11.756], [2.15, 1.126, 5.95], [9.974, 0.565, 7.387], [9.91, 5.659, 6.357], [6.497, 2.114, 6.71], [3.377, 4.175, 9.942], [7.138, 0.727, 6.14], [8.464, 0.256, 11.169], [8.919, 4.444, 6.829], [8.658, 4.427, 8.447], [4.135, 9.626, 8.653], [7.298, 4.498, 9.366], [5.401, 9.206, 9.531], [1.623, 4.429, 12.346], [6.092, 4.233, 8.325], [1.859, 0.575, 11.425], [2.488, 2.455, 6.845], [8.942, 10.105, 8.205], [6.124, 3.7, 6.782], [1.508, 7.546, 6.067], [8.492, 1.073, 5.295], [7.417, 5.913, 10.192], [8.591, 0.365, 9.574], [9.884, 6.85, 10.432], [3.309, 4.565, 8.311], [6.03, 0.002, 5.194], [0.724, 1.404, 5.217], [5.268, 5.438, 12.882], [3.372, 3.032, 22.087], [5.122, 4.149, 22.369], [-0.125, 5.559, 21.887], [5.115, 5.52, 23.838], [1.607, 6.21, 15.346], [6.914, 10.593, 19.812], [6.816, 5.614, 19.665], [6.875, 1.566, 23.478], [6.872, 0.309, 21.896], [3.01, 2.072, 18.899], [1.621, 0.27, 23.85], [4.916, 3.143, 18.492], [6.869, 8.283, 22.079], [5.12, 9.542, 20.291], [3.589, 9.69, 18.253], [6.897, 9.128, 18.43], [1.733, 8.489, 18.327], [3.569, 0.412, 19.784], [-0.142, 5.844, 19.681], [1.626, 3.364, 18.151], [3.36, 5.56, 21.887], [8.8, 3.128, 18.491], [8.626, 4.148, 22.371], [8.619, 5.522, 23.838], [1.68, 9.959, 20.114], [5.015, 4.349, 20.246], [8.627, 0.27, 23.848], [5.122, 0.271, 23.851], [5.12, 9.401, 22.378], [3.281, 5.79, 19.782], [3.369, 0.308, 21.894], [1.468, 7.04, 19.971], [-0.126, 3.033, 22.089], [3.366, 6.811, 23.472], [1.622, 4.15, 22.375], [10.23, 0.354, 19.789], [-0.126, 0.31, 21.89], [-0.132, 8.284, 22.082], [5.126, 2.713, 23.898], [1.614, 7.963, 23.902], [8.716, 4.426, 20.228], [6.813, 1.571, 14.974], [5.416, 1.447, 19.497], [3.373, 1.563, 23.478], [6.992, 4.899, 15.765], [8.536, 6.849, 19.341], [5.052, 2.408, 16.707], [1.625, 2.712, 23.905], [5.12, 7.96, 23.9], [3.285, 7.15, 18.301], [0.174, 7.07, 17.694], [6.867, 6.813, 23.467], [-0.165, 4.534, 18.071], [6.865, 5.559, 21.883], [5.07, 8.159, 18.516], [8.62, 9.401, 22.374], [-0.126, 1.562, 23.478], [10.298, 7.463, 14.433], [5.153, 6.84, 20.07], [8.767, 8.36, 17.854], [6.876, 3.034, 22.084], [8.616, 7.963, 23.899], [0.204, 2.047, 18.842], [1.565, 4.436, 20.132], [1.618, 9.401, 22.375], [3.368, 8.284, 22.088], [1.518, 3.01, 16.192], [9.737, 4.51, 15.197], [1.619, 5.521, 23.849], [8.623, 2.713, 23.905], [8.371, 1.452, 19.504], [-0.132, 6.815, 23.472], [6.602, 7.355, 14.581], [1.258, 8.835, 12.674], [4.326, 0.433, 15.122], [8.632, 7.314, 16.141], [8.397, 0.637, 15.362], [-0.115, 9.478, 18.384], [7.93, 3.613, 15.139], [4.928, 8.18, 16.434], [1.774, 7.268, 13.547], [0.404, 3.05, 14.767], [7.638, 3.616, 13.329], [3.063, 6.818, 12.18], [-0.034, 6.254, 15.935], [5.794, 6.436, 15.937], [8.306, 9.689, 14.118], [1.966, 9.043, 16.414], [0.805, 3.179, 12.991], [9.826, 1.627, 14.713], [6.211, 6.48, 17.819], [4.441, 5.389, 15.329], [3.602, 9.258, 15.666], [8.365, 7.852, 14.17], [3.368, 4.5, 18.185], [8.447, 2.532, 16.65], [8.538, 10.132, 16.765]]}, "run_times": ["melt and quench of 2 cells with the learned potential PET-MAD, 64 runs (169 atoms): 2,321 to 8,262 s each on 4 vCPUs (AMD EPYC, Intel Xeon).", "r²SCAN relaxation, 128 runs (169 atoms): 108 to 1,834 s each on 16 vCPUs (AMD EPYC, Intel Xeon).", "HSE06 single point, 4 runs (169 atoms): 456 to 996 s each on 16 vCPUs (AMD EPYC, Intel Xeon)."]}